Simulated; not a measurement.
{"formula": "SrLu2O4", "space_group": "Pnma", "property": "Bader charges", "method": {"name": "r²SCAN, with Bader's analysis of the density", "program": "our DFT code", "known_error": "In our tests on over 100 crystals, our DFT code's and VASP's mean charges of an element differed by 0.01 e in the median, and by about 0.3 e at most, in perchlorates, where our DFT code's match a calculation with all the electrons."}, "notes": ["A Bader charge is not an oxidation state: in a salt it's usually smaller, and in an alloy it also counts how the atoms share the space.", "Our own script averages the atoms' charges, and gives any maximum of the density on a bond between two like atoms of a non-metal or metalloid to those atoms.", "The remaining notes are on the crystal's structure and ground state.", "The gap in r²SCAN is typically 20 to 30% too narrow, by our tests."], "caution": "The crystal's structure or ground state is in some doubt; see the notes after the results.", "values": {"mean_charges_e": {"Sr": 1.57, "Lu": 2.15, "O": -1.47}, "mean_basin_volumes_Å3": {"Sr": 16.0, "Lu": 11.9, "O": 14.4}}, "structure": {"cell": {"a": 9.965, "b": 3.331, "c": 11.73}, "sites": [["Sr", "4c", 0.2462, 0.25, 0.1508], ["Lu", "4c", 0.0739, 0.25, 0.3883], ["Lu", "4c", 0.0786, 0.25, 0.8912], ["O", "4c", 0.0757, 0.25, 0.5762], ["O", "4c", 0.2902, 0.25, 0.8306], ["O", "4c", 0.3776, 0.25, 0.521], ["O", "4c", 0.4816, 0.25, 0.2832]], "relaxed_in": "r²SCAN", "starting_structure": "a calculated one from the Open Quantum Materials Database"}, "ground_state": {"method": "r²SCAN", "program": "our DFT code", "energy_above_hull_meV_per_atom": 0, "magnetic_order": "none"}, "notes_on_the_results": {"notes": ["The remaining notes are on the crystal's structure and ground state.", "Learned potentials relaxed some other structures of this formula and put them higher, and DFT didn't calculate them, so one may still be lower."]}, "run_times": {"this_property": ["Our DFT code, r²SCAN single point with Bader charges (28 atoms, 108 k-points): 17 s on 16 vCPUs (AMD EPYC)."]}}